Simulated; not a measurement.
{"formula": "V4GaC2", "space_group": "Cmcm", "property": "magnetic moments under pressure", "method": {"name": "r²SCAN, from cells of slightly less and more volume with the shape and atoms relaxed, at 0 K", "program": "dft", "known_error": "In our tests of r²SCAN on three strongly magnetic metals, the net moment's fall with pressure was within 12% of the measured one in two of them, but three times too small in YFe₂, and in 29 crystals whose d ln m/d ln V was 1 or more, another meta-GGA found no magnetic order in half, and typically differed by a factor of two in the rest."}, "caution": "The crystal's structure or ground state is in some doubt; see the notes after the results.", "structure": {"cell": {"a": 3.044, "b": 9.905, "c": 10.394}, "sites": [["V", "4a", 0, 0, 0], ["V", "4c", 0, 0.4099, 0.25], ["V", "8f", 0, 0.2565, 0.605], ["Ga", "4c", 0, 0.1077, 0.25], ["C", "8f", 0, 0.3655, 0.0595]], "relaxed_in": "r²SCAN", "starting_structure": "a calculated one from the Alexandria database"}, "values": {"log_moment_slope_with_log_volume": null, "hydrostatic_bulk_modulus_GPa": 216}, "ground_state": {"method": "r²SCAN", "program": "dft", "energy_above_hull_meV_per_atom": 51, "magnetic_order": "antiferromagnetic", "kind_of_order_is_decided_in_this_method": false}, "notes_on_the_results": {"notes": ["With 2% less and more volume (steps of 0.02 in ln V), and the shape and atoms relaxed, in the same magnetic order, the pressure changes by +4.51 and −4.12 GPa, which is a bulk modulus of 216 GPa. Each 1% of volume changes a by 0.29%, b by 0.40% and c by 0.31%.", "The moments are lost when squeezed, so no slope is given. From the squeezed cell to the stretched one, the integral of the spin density's size is 0.023, 0.069 and 0.096 μB per atom.", "The remaining notes are on the crystal's structure and ground state.", "The magnetic order is undecided, since the lowest states are too close to rank with confidence. Only some starts reach its moments, and DFT often gives such a metal moments that the real one lacks, so this one's may not be real."]}, "run_times": {"this_property": ["r²SCAN relaxation in a fixed cell, 7 runs (28 atoms, 288 k-points, spin-polarised): from 88 s to 2.9 min (both of those: 3 steps) on 16 vCPUs (AMD EPYC), summing to 16 min."]}}